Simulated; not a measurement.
{"material": "amorphous SiO₂/largely crystalline HfO₂ with an oxide layer of 75% Y and 25% B", "family": "dipole layers between amorphous silica and largely crystalline hafnia", "design": {"dopant": "Y", "codopant": "B", "share": 25}, "added_cations_1e14_per_cm2": {"B": 1.81, "Y": 5.44}, "method": "Learned potentials made this structure. NEP89 quenched the two films, and PET-MAD relaxed them, and then, with every mass set to 25 u, melted the middle of the stack at 5000 K, held it at 3200 K for 4.5 ps, cooled it to 1400 K in 9 ps and then to 100 K, and relaxed it. r²SCAN at 500 eV (PAW, Γ point, dipole correction) then relaxed it for up to 12 steps, towards 0.12 eV/Å. Atoms tagged 0 stayed where the potentials put them, and those tagged 2 moved as one body. The undoped stacks' and crystalline oxides' values were calculated beforehand in the DFT code, with the same PAW files. A threshold shift is the vacuum step of a blank, which is the same stack with a layer of HfO₂, less this stack's.", "check_against_measurements": "This method missed its check: for six elements, differences between mean shifts were 0.32 V off, where 0.25 was allowed and predicting no change gives 0.44. That supports a large change's direction, and not its size. The other quantities are unchecked. No measured shift was compared for B. Measured with Y alone, in other stacks: −0.14 V for 0.1 nm of its oxide, and −0.22 V for 0.7 nm (Zheng et al., IEEE Transactions on Electron Devices, 2022).", "limits": "There is no silicon channel, gate metal or fixed charge, and the layer was put at the interface by hand. The potentials have no explicit long-range electrostatics. PET-MAD's energies favour large dipoles more than r²SCAN's do, so it probably exaggerates differences between layers. The slab's free faces can set its gap. The melt's height is fixed by an assumed volume for each oxide, which the added thickness mostly repeats.", "note": "This is one small glass. Its step scatters from glass to glass by 0.6 to 1.2 V, depending on the layer, so only the mean of many is a prediction. A state's shares are as the DFT code divides it among the atoms, and another division would give other shares.", "zero_of_the_shifts": "The blank only adds HfO₂ to HfO₂, which should shift nothing, yet its vacuum step lies 0.26 ± 0.05 V from that of the stack with no layer, for an unknown cause. So the zero of these shifts is unsure by about that much, and those from the blank were mostly more negative than the measured ones.", "threshold_shift_of_all_cells_V": {"mean": -0.289, "standard_error": 0.069, "cells": 127, "mean_from_the_stack_with_no_layer": -0.021}, "r2SCAN": {"vacuum_step_hafnia_less_silica_eV": -0.749, "slab_gap_eV": 3.906, "highest_filled_state_shares": {"Si": 0.0, "O": 0.94, "Hf": 0.04, "Y": 0.01, "B": 0.0}, "lowest_empty_state_shares": {"Si": 0.0, "O": 0.43, "Hf": 0.56, "Y": 0.02, "B": 0.0}, "threshold_shift_V": -1.084, "largest_force_left_eV_per_angstrom": 0.116, "dopants": {"B": {"effective_coordination_number": 2.98, "oxygen_bond_angstrom": 1.37, "share_of_its_oxygens_on_Si": 0.5, "share_of_its_oxygens_on_Hf": 0.17}, "Y": {"effective_coordination_number": 5.47, "oxygen_bond_angstrom": 2.27, "share_of_its_oxygens_on_Si": 0.3, "share_of_its_oxygens_on_Hf": 0.74}}, "Si_O_Si_bridges": 41, "oxygens_on_one_Si": 14, "O_O_bonds": 0}, "structure_from_the_learned_potentials": {"cell_angstrom": [10.5, 10.5, 29.0], "elements": "Si O O O O Si O Si O O O O O O O O Si O O O O Si Si O Si Si Si Si O O O O O O O O O Si O O O Si Si O O O Si O Si Si Si Si O O Si O O O O O O O Si Si O O Si Si O Si O O Hf O O O Hf O O Hf O Hf Hf Hf O O O Hf Hf Hf O O O O O O O O O O O Hf O Hf Hf O O O Hf Hf O Hf O Hf O O O O O Hf Hf O O O O O Hf O O O O Hf Hf O Hf O O O O O O O Hf Hf O O O O O O Y O O Y O Y B Y B O Y Y O O", "tags": "11111001100110100000000001110111011111111100100110011011011010110000000121211111112121121212121212212222112111111121222221222111221221112222122211111111111111111111", "positions_angstrom": [[2.502, 9.674, 11.044], [5.995, 3.815, 11.293], [7.297, 9.452, 12.583], [4.408, 9.041, 14.756], [4.032, 10.131, 10.532], [8.188, 0.898, 6.817], [1.486, 5.811, 5.169], [3.097, 4.413, 16.076], [1.983, 8.14, 10.858], [5.612, 6.841, 7.165], [10.018, 4.666, 8.428], [8.331, 3.287, 10.141], [0.274, 2.38, 14.803], [2.063, 1.444, 7.788], [8.793, 9.001, 10.348], [3.98, 1.221, 5.84], [5.26, 0.381, 6.411], [0.76, 6.857, 7.484], [5.217, 0.581, 8.011], [10.128, 4.132, 5.921], [8.543, 2.496, 7.144], [6.962, 6.324, 7.964], [1.515, 7.2, 6.078], [6.756, 0.891, 6.005], [4.861, 9.972, 9.119], [1.364, 6.658, 11.1], [9.362, 2.115, 10.639], [7.81, 1.266, 15.17], [9.312, 0.175, 5.843], [2.293, 5.124, 14.788], [8.02, 5.42, 11.595], [2.16, 6.014, 12.318], [3.102, 7.544, 6.291], [2.586, 10.034, 12.612], [2.658, 2.897, 16.306], [2.379, 5.296, 17.258], [6.285, 9.467, 9.727], [9.789, 2.885, 13.579], [1.574, 0.02, 10.046], [10.32, 1.657, 9.373], [6.701, 5.413, 9.317], [5.286, 3.416, 12.706], [1.259, 4.335, 5.882], [4.125, 8.691, 8.426], [1.556, 5.782, 9.752], [7.865, 5.227, 7.098], [2.407, 1.551, 6.158], [8.359, 2.146, 13.884], [9.236, 5.808, 12.565], [0.943, 5.465, 8.305], [9.067, 4.085, 7.177], [7.755, 9.15, 9.114], [9.605, 5.494, 17.258], [0.387, 9.993, 7.708], [8.623, 9.889, 11.7], [10.202, 2.485, 12.011], [1.448, 0.438, 5.462], [8.425, 0.885, 11.129], [4.087, 6.848, 13.901], [7.754, 7.709, 8.396], [9.749, 4.528, 13.467], [8.077, 10.421, 8.163], [7.26, 4.476, 10.547], [3.168, 5.57, 13.451], [0.643, 8.482, 5.525], [5.111, 9.277, 6.086], [0.287, 9.986, 6.084], [4.492, 8.036, 6.969], [2.027, 2.975, 5.424], [0.948, 0.635, 8.709], [1.867, 4.512, 7.385], [10.334, 6.53, 11.592], [8.472, 9.812, 22.293], [8.911, 7.882, 18.16], [4.591, 9.805, 23.779], [7.486, 4.722, 18.605], [0.219, 1.342, 19.751], [6.524, 0.284, 14.851], [5.909, 2.501, 19.884], [8.35, 8.69, 14.28], [4.442, 4.652, 18.67], [4.579, 7.891, 19.604], [0.638, 1.051, 23.39], [9.484, 9.562, 17.137], [7.357, 1.063, 22.01], [8.627, 9.69, 20.25], [7.356, 7.993, 15.797], [5.889, 1.058, 23.404], [7.677, 6.321, 17.106], [3.229, 6.296, 22.299], [0.749, 9.891, 19.674], [1.782, 9.798, 23.817], [8.991, 0.062, 15.334], [4.592, 6.3, 23.781], [3.166, 6.414, 20.184], [1.784, 6.296, 23.818], [10.103, 8.398, 15.423], [7.037, 6.312, 23.831], [1.787, 2.797, 23.817], [0.626, 3.226, 18.581], [4.642, 4.556, 21.816], [0.64, 8.049, 23.394], [4.638, 1.053, 21.818], [0.639, 4.548, 23.393], [0.972, 2.028, 16.761], [1.344, 0.076, 16.347], [4.595, 2.808, 23.773], [8.754, 6.404, 20.215], [9.534, 4.617, 19.199], [7.454, 8.177, 19.669], [0.918, 8.24, 17.718], [2.213, 9.728, 18.179], [6.178, 3.899, 13.978], [2.518, 4.672, 19.275], [9.884, 1.063, 21.806], [2.143, 1.226, 18.546], [9.889, 8.057, 21.811], [4.642, 8.048, 21.821], [9.842, 9.812, 23.764], [5.888, 4.558, 23.406], [8.475, 6.312, 22.299], [3.368, 9.799, 20.075], [7.36, 8.06, 22.013], [7.038, 2.809, 23.826], [7.034, 9.809, 23.823], [5.106, 0.772, 17.941], [5.9, 4.584, 19.882], [5.894, 9.381, 19.842], [2.111, 1.048, 22.002], [9.843, 6.306, 23.772], [8.972, 2.69, 20.001], [8.473, 2.812, 22.295], [3.228, 9.799, 22.3], [7.62, 10.022, 17.665], [4.266, 1.234, 19.636], [6.215, 7.463, 18.047], [9.886, 4.56, 21.81], [2.115, 8.047, 22.009], [7.359, 4.565, 22.015], [2.111, 4.548, 22.004], [0.739, 5.666, 19.537], [9.845, 2.808, 23.766], [5.89, 8.056, 23.408], [3.227, 2.8, 22.295], [4.643, 4.532, 15.725], [2.225, 8.018, 14.857], [3.795, 8.561, 17.798], [3.936, 4.31, 12.852], [9.882, 0.975, 17.961], [4.987, 1.858, 12.727], [5.694, 9.386, 16.748], [6.888, 5.186, 15.777], [9.812, 9.63, 12.784], [7.372, 1.525, 18.491], [3.108, 2.888, 20.212], [0.824, 6.644, 16.212], [3.565, 7.983, 14.535], [5.195, 10.344, 13.071], [5.91, 4.523, 15.161], [8.731, 6.911, 13.597], [0.106, 7.732, 19.792], [1.026, 9.817, 14.252], [7.652, 2.159, 16.474], [6.05, 6.568, 20.313]]}, "structure_after_r2SCAN": {"cell_angstrom": [10.5, 10.5, 29.0], "elements": "Si O O O O Si O Si O O O O O O O O Si O O O O Si Si O Si Si Si Si O O O O O O O O O Si O O O Si Si O O O Si O Si Si Si Si O O Si O O O O O O O Si Si O O Si Si O Si O O Hf O O O Hf O O Hf O Hf Hf Hf O O O Hf Hf Hf O O O O O O O O O O O Hf O Hf Hf O O O Hf Hf O Hf O Hf O O O O O Hf Hf O O O O O Hf O O O O Hf Hf O Hf O O O O O O O Hf Hf O O O O O O Y O O Y O Y B Y B O Y Y O O", "tags": "11111001100110100000000001110111011111111100100110011011011010110000000121211111112121121212121212212222112111111121222221222111221221112222122211111111111111111111", "positions_angstrom": [[2.522, 9.741, 11.01], [6.074, 3.82, 11.275], [7.38, 9.645, 12.494], [4.486, 9.362, 14.592], [4.035, 10.219, 10.492], [8.188, 0.898, 6.817], [1.486, 5.811, 5.169], [3.249, 4.776, 15.925], [2.07, 8.204, 10.75], [5.612, 6.841, 7.165], [10.018, 4.666, 8.428], [8.401, 3.445, 10.099], [0.426, 2.61, 14.599], [2.063, 1.444, 7.788], [8.827, 9.09, 10.3], [3.98, 1.221, 5.84], [5.26, 0.381, 6.411], [0.76, 6.857, 7.484], [5.217, 0.581, 8.011], [10.128, 4.132, 5.921], [8.543, 2.496, 7.144], [6.962, 6.324, 7.964], [1.515, 7.2, 6.078], [6.756, 0.891, 6.005], [4.861, 9.972, 9.119], [1.362, 6.761, 10.98], [9.416, 2.244, 10.537], [7.906, 1.578, 15.004], [9.312, 0.175, 5.843], [2.432, 5.482, 14.663], [7.973, 5.583, 11.592], [2.021, 6.138, 12.278], [3.102, 7.544, 6.291], [2.608, 10.156, 12.546], [2.824, 3.25, 16.102], [2.492, 5.637, 17.09], [6.281, 9.456, 9.725], [9.924, 3.1, 13.394], [1.537, 0.079, 10.07], [10.328, 1.716, 9.273], [6.678, 5.45, 9.313], [5.264, 3.598, 12.664], [1.259, 4.335, 5.882], [4.125, 8.691, 8.426], [1.638, 5.801, 9.705], [7.865, 5.227, 7.098], [2.407, 1.551, 6.158], [8.47, 2.429, 13.709], [9.295, 6.002, 12.411], [0.943, 5.465, 8.305], [9.067, 4.085, 7.177], [7.752, 9.153, 9.102], [9.724, 5.864, 17.009], [0.387, 9.993, 7.708], [8.686, 10.063, 11.588], [10.323, 2.602, 11.856], [1.448, 0.438, 5.462], [8.435, 1.042, 11.007], [4.069, 7.262, 13.57], [7.754, 7.709, 8.396], [9.893, 4.726, 13.24], [8.077, 10.421, 8.163], [7.29, 4.568, 10.549], [3.218, 5.898, 13.279], [0.643, 8.482, 5.525], [5.111, 9.277, 6.086], [0.287, 9.986, 6.084], [4.492, 8.036, 6.969], [2.027, 2.975, 5.424], [0.948, 0.635, 8.709], [1.867, 4.512, 7.385], [10.288, 6.677, 11.296], [8.587, 10.318, 22.033], [9.125, 8.272, 17.923], [4.706, 10.312, 23.519], [7.612, 5.199, 18.387], [0.302, 1.76, 19.526], [6.592, 0.648, 14.674], [6.014, 2.962, 19.602], [8.487, 8.913, 14.141], [4.589, 5.223, 18.499], [4.758, 8.312, 19.374], [0.752, 1.557, 23.13], [9.698, 9.978, 16.98], [7.472, 1.57, 21.75], [8.712, 10.314, 19.965], [7.347, 8.26, 15.53], [6.004, 1.564, 23.143], [7.797, 6.672, 16.86], [3.344, 6.803, 22.039], [0.818, 10.308, 19.354], [1.897, 10.305, 23.557], [9.074, 0.357, 15.15], [4.706, 6.806, 23.521], [3.221, 6.955, 19.942], [1.899, 6.802, 23.558], [10.21, 8.737, 15.299], [7.152, 6.818, 23.571], [1.902, 3.303, 23.557], [0.72, 3.619, 18.363], [4.756, 5.062, 21.556], [0.755, 8.555, 23.134], [4.753, 1.56, 21.558], [0.754, 5.055, 23.133], [1.112, 2.426, 16.61], [1.367, 0.428, 16.218], [4.71, 3.314, 23.512], [8.905, 6.886, 19.968], [9.644, 5.037, 18.964], [7.644, 8.696, 19.371], [1.156, 8.577, 17.538], [2.38, 10.124, 17.962], [6.174, 3.978, 13.954], [2.668, 5.148, 19.094], [9.999, 1.569, 21.546], [2.265, 1.648, 18.312], [10.004, 8.563, 21.55], [4.757, 8.554, 21.561], [9.957, 10.318, 23.504], [6.003, 5.065, 23.145], [8.59, 6.818, 22.039], [3.48, 10.27, 19.834], [7.475, 8.566, 21.753], [7.152, 3.316, 23.565], [7.149, 10.316, 23.562], [5.213, 1.176, 17.698], [6.058, 5.048, 19.683], [6.024, 9.844, 19.554], [2.226, 1.555, 21.742], [9.958, 6.813, 23.512], [9.054, 3.157, 19.782], [8.588, 3.319, 22.034], [3.342, 10.306, 22.04], [7.776, 10.316, 17.464], [4.379, 1.695, 19.368], [6.393, 7.877, 17.838], [10.001, 5.066, 21.55], [2.23, 8.553, 21.749], [7.474, 5.072, 21.755], [2.226, 5.054, 21.744], [0.857, 6.054, 19.277], [9.96, 3.314, 23.506], [6.005, 8.562, 23.148], [3.342, 3.306, 22.035], [4.792, 5.002, 15.621], [2.294, 8.382, 14.729], [3.958, 8.962, 17.572], [4.073, 4.699, 12.686], [9.953, 1.44, 17.743], [4.762, 2.095, 12.704], [5.817, 9.759, 16.54], [7.082, 5.453, 15.536], [9.913, 9.871, 12.627], [7.508, 1.824, 18.346], [3.229, 3.362, 19.955], [0.962, 7.006, 16.048], [3.601, 8.35, 14.321], [5.281, 10.611, 12.954], [6.036, 4.789, 15.04], [8.958, 7.135, 13.482], [0.327, 8.105, 19.586], [1.062, 10.199, 14.123], [7.762, 2.463, 16.314], [6.204, 7.037, 20.111]]}, "run_times": ["melt and quench of 2 cells with the learned potential PET-MAD, 64 runs (164 atoms): 1,966 to 5,581 s each on 4 vCPUs (AMD EPYC, Intel Xeon).", "r²SCAN relaxation, 127 runs (164 atoms): 121 to 955 s each on 16 vCPUs (AMD EPYC, Intel Xeon).", "HSE06 single point, 4 runs (164 atoms): 541 to 671 s each on 16 vCPUs (AMD EPYC)."]}